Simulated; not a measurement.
{"material": "amorphous HfO₂", "defect": "Co in place of Hf", "method": "These results are calculated by density functional theory, in the hybrid HSE06 unless a key names another functional. The film is modelled by 6 periodic cells, with no surface, which were chosen from 12 for a low energy and a wide gap. First the learned potential PET-MAD-S 1.6 quenched them from the melt at about 70 K/ps, with springs to keep hot anions from pairing. r²SCAN then aged each by keeping whichever of over 100 local disturbances lowered it, and r²SCAN+rVV10 relaxed it to zero stress. Plain r²SCAN then relaxed its atoms once more. Each site is a random Hf atom of a cell. The film only relaxes about the defect, and isn't melted or annealed with it, so an impurity that was there during growth may be bonded otherwise. Our plane-wave PAW DFT code relaxed each charge at fixed volume and spin, first in r²SCAN (500 eV) from distorted starts and from the neighbouring charges' structures, and then in HSE06 (450 eV) from the best of those, at Γ. Spin–orbit coupling and zero-point motion are left out. Charged cells have Kumagai and Oba's correction, and vertical levels that of Gake et al., both in our own code, with the film's dielectric constants from perturbation theory in r²SCAN, at Γ in one to three of its cells.", "known_error": "In our tests, mostly on vacancies, H and main-group guests in oxides and nitrides, a site's thermodynamic level in HSE06 moved by 0.05 eV in VASP at the same structures (root mean square), by 0.2 in a cell four times as large, and by 0.2 with 60% more starts, which moved a mean of six sites by 0.1. Most hardly moved, and a few by 1 eV or more. Those starts moved HSE06's vertical levels by 0.4 eV, and formation energies in both HSE06 and r²SCAN by 0.2, apart from two sites in Si₃N₄. Where we compared them, HSE06's gaps of such cells lay from about 1.5 eV under measured ones (SiO₂ and AlN) to about 1 over (Nb₂O₅), so whether a level near an edge is in a real film's gap isn't settled.", "check_against_measurements": "In HSE06, eleven vertical levels in amorphous oxides were 0.9 eV from measured absorption, photoemission and detrapping energies (root mean square), which misses our bar of 0.6, though an absorption also has the attraction that these leave out. The error in a change was 1.2 eV, against 2.1 for predicting none. HSE06's thermodynamic levels in two silicate glasses failed against redox potentials in melts: under 80% of pairs were in order, and changes were worse than predicting none. A melt compensates each charge and these cells don't, and the errors follow the defect's charge, by about 1 eV for each unit.", "definitions": "A level is the Fermi level at which two relaxed charges are equal in energy, whatever barrier lies between them. A vertical level keeps the atoms of its first charge, and has no attraction between electron and hole. Each method's edges are its own highest filled and lowest empty levels of the same cell with nothing added. They can be tail states, and they and the film's own traps can lie on the miscoordinated atoms that a fast quench leaves. U is the level at which a charge gains an electron less that at which it loses one. It is given only at sites where every carrier is on or beside the defect, and the spin on the Co changes in both steps with no bond between anions made or broken, so its mean needn't be the difference of the mean levels. A carrier counts as spread if under about half of it lies in a sphere of 15 atoms' volume. So small a cell can't hold a shallow, hydrogen-like state. A state with no unpaired electron is spin-restricted. Each method has its own state of each charge, which is the lowest that it found, except that one with a spread carrier has to be 0.7 eV lower to count, and one with a carrier trapped elsewhere 0.5 eV. Charges that weren't tried can be lower, as the film itself can trap further carriers. A bond is any contact within 0.45 Å of the covalent radii's sum that no third atom bridges at over 80°. Formation energies have the Fermi level at the method's own valence edge, and exchange atoms with fcc Co and hcp Hf. They leave out what the glass itself gained, where undoing the defect shows a gain. If the Co held all the change, its formal valence would be the charge plus 4. An atom's spin or share is that in its Voronoi cell.", "charges_tried": ["+1", "0", "−1", "−2", "−3"], "site": "4 of 6", "place_angstrom": [3.02, 6.62, 5.92], "bonds_of_the_Hf_that_was_there_in_r2scan": "O at 2.06, O at 2.08, O at 2.12, O at 2.12, O at 2.15, O at 2.23, O at 2.28 Å", "the_host_cells_atoms_by_number_of_bonds_in_r2scan": {"Hf": {"5": 1, "6": 12, "7": 23}, "O": {"2": 1, "3": 48, "4": 23}}, "structure_before_relaxing_made_from_the_r2scan_host": {"lattice_angstrom": [[10.731, 0.354, -0.204], [0.352, 11.184, -0.263], [-0.196, -0.263, 11.079]], "positions_angstrom": {"Hf1": [8.15, 4.39, 10.36], "Hf2": [6.52, 8.17, 0.96], "Hf3": [5.05, 9.75, 4.28], "Hf4": [5.68, 4.62, 1.51], "Hf5": [9.13, 2.59, 6.93], "Hf6": [9.93, 0.0, 9.22], "Hf7": [9.82, 0.9, 3.98], "Hf8": [9.76, 9.43, 1.29], "Hf9": [4.0, 7.22, 2.78], "Hf10": [4.37, 0.43, 7.4], "Hf11": [1.1, 4.89, 3.71], "Hf12": [6.21, 9.71, 9.57], "Hf13": [2.88, 9.16, 7.96], "Hf14": [6.88, 1.65, 9.15], "Hf15": [8.8, 4.62, 2.67], "Hf16": [0.75, 5.02, 8.54], "Hf17": [2.84, 2.95, 1.49], "Hf18": [4.22, 3.53, 9.6], "Hf19": [8.93, 1.56, 1.19], "Hf20": [5.09, 0.73, 1.25], "Hf21": [7.72, 10.66, 6.11], "Hf22": [0.79, 6.07, 0.69], "Hf23": [1.5, 8.84, 3.81], "Hf24": [3.48, 6.77, 10.52], "Hf25": [1.32, 0.41, 6.57], "Hf26": [8.81, 7.66, 9.38], "Hf27": [3.44, 3.35, 5.3], "Hf28": [8.58, 8.11, 4.08], "Hf29": [6.67, 1.88, 3.67], "Hf30": [6.2, 4.93, 4.94], "Hf31": [9.03, 5.56, 6.01], "Hf32": [1.25, 0.03, 1.23], "Hf33": [10.7, 8.42, 6.75], "Hf34": [1.67, 1.64, 9.66], "Hf35": [5.88, 6.75, 8.15], "O36": [5.63, 9.95, 0.49], "O37": [5.1, 6.67, 1.01], "O38": [7.47, 6.11, 9.5], "O39": [10.81, 1.42, 2.28], "O40": [2.19, 3.48, 8.79], "O41": [7.95, 0.95, 5.09], "O42": [9.07, 11.05, 2.36], "O43": [10.54, 1.93, 5.62], "O44": [8.76, 2.49, 3.21], "O45": [7.03, 6.04, 6.59], "O46": [2.13, 6.72, 3.82], "O47": [0.91, 9.97, 7.49], "O48": [4.83, 2.74, 2.04], "O49": [7.5, 5.55, 1.09], "O50": [7.88, 6.13, 4.14], "O51": [3.53, 10.28, 5.97], "O52": [2.49, 0.38, 8.3], "O53": [5.38, 7.78, 9.98], "O54": [5.5, 0.1, 5.78], "O55": [1.67, 4.58, 1.75], "O56": [1.22, 2.21, 0.44], "O57": [6.34, -0.13, 8.14], "O58": [2.55, 7.16, 1.2], "O59": [5.06, 2.26, 8.2], "O60": [8.18, 8.28, 2.1], "O61": [4.12, 7.58, 7.42], "O62": [6.98, 1.55, 1.65], "O63": [10.22, 4.3, 7.11], "O64": [2.44, 3.2, 3.6], "O65": [2.91, 1.73, 6.24], "O66": [9.73, 9.28, 8.5], "O67": [1.78, 5.71, 10.11], "O68": [10.23, 11.03, 0.0], "O69": [3.05, 0.75, 1.72], "O70": [9.72, 6.76, 7.74], "O71": [7.91, 3.78, 5.74], "O72": [10.1, 5.19, 10.02], "O73": [3.5, 1.85, 10.62], "O74": [8.49, 0.78, 7.7], "O75": [9.36, 9.54, 5.64], "O76": [4.84, 5.41, 3.28], "O77": [4.58, 10.01, 8.48], "O78": [1.73, 8.3, 5.84], "O79": [1.09, 10.66, 4.57], "O80": [3.34, 9.27, 3.18], "O81": [6.86, 3.97, 3.11], "O82": [3.91, 4.5, 0.41], "O83": [5.89, 0.49, 10.49], "O84": [5.64, 8.46, 2.71], "O85": [1.08, 9.51, 1.84], "O86": [5.39, 2.95, 4.89], "O87": [10.1, 4.61, 4.29], "O88": [6.19, 3.38, 10.49], "O89": [7.15, 8.39, 8.21], "O90": [10.33, 7.99, -0.09], "O91": [2.65, 8.36, 9.71], "O92": [4.42, 7.64, 4.81], "O93": [6.98, 9.12, 4.89], "O94": [10.78, 1.75, 8.21], "O95": [1.06, -0.29, 10.27], "O96": [4.49, 5.06, 6.08], "O97": [8.91, 12.51, 9.95], "O98": [8.02, 9.16, -0.31], "O99": [4.52, 5.47, 9.13], "O100": [-0.42, 8.39, 3.39], "O101": [1.52, 6.6, 7.56], "O102": [5.43, 0.21, 3.24], "O103": [2.0, 4.79, 5.6], "O104": [8.94, 3.34, 11.97], "O105": [10.29, 6.02, 2.15], "O106": [8.04, 3.32, 8.59], "O107": [10.03, 7.14, 5.25], "Co108": [3.02, 6.62, 5.92]}}, "gap_in_hse06_ev": 5.55, "gap_in_r2scan_ev": 4.42, "levels": [{"charges": "+1/0", "above_valence_edge_in_hse06_ev": 2.01, "below_conduction_edge_in_hse06_ev": 3.54, "above_valence_edge_in_r2scan_ev": 0.75}, {"charges": "0/−1", "above_valence_edge_in_hse06_ev": 1.17, "below_conduction_edge_in_hse06_ev": 4.38, "above_valence_edge_in_r2scan_ev": 0.87, "notes_on_hse06": ["Here the spin changes on the atoms beside the Co, and hardly on the Co itself."]}, {"charges": "−1/−2", "above_valence_edge_in_hse06_ev": 1.97, "below_conduction_edge_in_hse06_ev": 3.58, "above_valence_edge_in_r2scan_ev": 1.66}, {"charges": "−2/−3", "above_valence_edge_in_hse06_ev": 4.5, "below_conduction_edge_in_hse06_ev": 1.05, "above_valence_edge_in_r2scan_ev": 3.37}, {"charges": "+1/−1", "above_valence_edge_in_hse06_ev": 1.59, "below_conduction_edge_in_hse06_ev": 3.96, "above_valence_edge_in_r2scan_ev": 0.81}], "vertical_levels": [{"from_charge": "+1", "to_charge": "0", "above_valence_edge_in_hse06_ev": 2.95, "below_conduction_edge_in_hse06_ev": 2.6}, {"from_charge": "0", "to_charge": "−1", "above_valence_edge_in_hse06_ev": 2.58, "below_conduction_edge_in_hse06_ev": 2.97}, {"from_charge": "−1", "to_charge": "−2", "above_valence_edge_in_hse06_ev": 3.64, "below_conduction_edge_in_hse06_ev": 1.91}, {"from_charge": "−2", "to_charge": "−1", "above_valence_edge_in_hse06_ev": 0.57, "below_conduction_edge_in_hse06_ev": 4.98}, {"from_charge": "−2", "to_charge": "−3", "above_valence_edge_in_hse06_ev": 5.77, "below_conduction_edge_in_hse06_ev": -0.22, "notes_on_hse06": ["Here it lies within the conduction band."]}, {"from_charge": "−3", "to_charge": "−2", "above_valence_edge_in_hse06_ev": 3.32, "below_conduction_edge_in_hse06_ev": 2.23}], "u_by_charge_in_hse06_ev": {"−2": 2.52}, "states_in_hse06": [{"charge": "+1", "unpaired_electrons": 2, "carriers": "on or beside the defect", "lowest_of_the_charges_tried_at_fermi_levels": "below 1.59 eV", "formation_energy_in_r2scan_ev": 8.4, "correction_included_in_hse06_ev": -0.12, "bonds_of_the_added_Co": "O at 1.76, O at 1.82, O at 1.89, O at 1.95, O at 2.10 Å", "new_bonds_between_anions": ["O91–O101 at 1.44 Å"], "atoms_with_most_spin": [{"atom": "Co108", "spin": 1.86}], "other_minima": [{"uncorrected_energy_over_this_in_hse06_ev": 1.2, "unpaired_electrons": 2}, {"uncorrected_energy_over_this_in_hse06_ev": 1.22, "unpaired_electrons": 4}, {"uncorrected_energy_over_this_in_hse06_ev": 1.4, "unpaired_electrons": 4, "carriers": "some trapped elsewhere in the film"}], "unpaired_electrons_tried_in_either_method": [0, 2, 4], "starts": {"HSE06": 8, "r²SCAN": 21}, "largest_force_ev_per_angstrom": 0.044, "relaxed_positions_of_atoms_that_moved_over_0.15_angstrom": {"Hf1": [8.24, 4.27, 10.39], "Hf2": [6.3, 8.36, 1.0], "Hf3": [4.77, 10.09, 4.0], "Hf4": [5.89, 4.59, 1.37], "Hf5": [9.17, 2.66, 7.11], "Hf6": [9.99, -0.02, 9.41], "Hf8": [9.55, 9.41, 1.46], "Hf9": [3.94, 7.03, 2.9], "Hf10": [4.21, 0.37, 7.43], "Hf11": [1.3, 4.99, 3.81], "Hf12": [5.96, 9.6, 9.43], "Hf13": [3.31, 8.5, 6.77], "Hf14": [6.9, 1.5, 9.04], "Hf15": [8.98, 4.58, 2.59], "Hf16": [0.66, 5.01, 8.93], "Hf17": [2.87, 3.25, 1.48], "Hf18": [4.28, 3.43, 9.48], "Hf20": [4.99, 0.9, 1.03], "Hf21": [7.48, 10.75, 5.98], "Hf22": [1.13, 6.79, 1.26], "Hf23": [1.53, 8.93, 4.0], "Hf24": [3.63, 6.44, 10.56], "Hf25": [1.2, 0.45, 6.79], "Hf26": [8.82, 7.69, 9.56], "Hf27": [3.55, 3.15, 5.12], "Hf28": [8.42, 8.15, 4.23], "Hf29": [6.74, 1.84, 3.45], "Hf30": [6.37, 4.76, 4.94], "Hf31": [9.2, 5.47, 5.88], "Hf32": [1.46, -0.28, 1.61], "Hf33": [10.48, 8.7, 6.9], "Hf34": [1.62, 1.74, 9.88], "Hf35": [6.17, 6.57, 8.13], "O36": [5.35, 10.04, 0.35], "O37": [5.3, 6.56, 1.15], "O39": [10.91, 1.18, 2.36], "O40": [2.23, 3.58, 8.92], "O41": [7.84, 0.92, 4.94], "O45": [7.23, 5.93, 6.56], "O46": [1.83, 6.97, 3.44], "O47": [0.71, 10.14, 7.64], "O48": [4.87, 2.88, 1.96], "O49": [7.74, 5.43, 1.09], "O51": [3.25, 10.38, 5.93], "O52": [2.5, 0.68, 8.39], "O53": [5.24, 7.66, 10.0], "O54": [5.23, 0.19, 5.68], "O55": [2.48, 5.21, 2.06], "O56": [1.28, 2.97, 0.42], "O57": [6.18, -0.27, 8.05], "O58": [3.06, 7.65, 1.09], "O60": [7.91, 8.36, 2.24], "O61": [4.68, 7.06, 6.82], "O62": [6.99, 1.57, 1.43], "O63": [10.28, 4.42, 7.23], "O66": [9.55, 9.4, 8.69], "O67": [1.61, 5.97, 10.49], "O68": [10.23, 10.88, 0.13], "O69": [2.98, 1.01, 1.61], "O70": [10.2, 7.02, 8.12], "O71": [8.06, 3.68, 5.71], "O72": [10.02, 4.95, 9.97], "O74": [8.31, 0.86, 7.61], "O75": [9.06, 9.55, 5.8], "O76": [4.97, 5.5, 3.6], "O77": [4.39, 9.65, 8.13], "O78": [1.45, 8.21, 6.0], "O79": [0.78, 10.59, 4.86], "O80": [2.88, 10.18, 3.05], "O82": [4.04, 4.72, 0.16], "O83": [5.75, 0.39, 10.3], "O84": [5.22, 8.6, 2.67], "O85": [0.98, 8.98, 1.84], "O86": [5.48, 2.83, 4.69], "O87": [10.27, 4.67, 4.31], "O90": [10.13, 7.86, 0.15], "O91": [2.66, 7.48, 8.61], "O92": [3.67, 8.27, 4.61], "O93": [6.75, 9.23, 4.77], "O94": [10.72, 1.82, 8.39], "O95": [1.03, -0.09, 10.64], "O96": [4.76, 4.45, 6.29], "O98": [7.82, 9.16, -0.25], "O99": [4.53, 5.37, 8.82], "O100": [-0.6, 8.49, 3.59], "O101": [2.19, 6.35, 7.86], "O102": [5.34, 0.31, 3.04], "O103": [2.41, 4.86, 5.59], "O104": [9.07, 3.2, 11.94], "O105": [10.62, 5.81, 2.09], "O107": [9.86, 7.27, 5.5], "Co108": [3.53, 5.5, 6.97]}}, {"charge": "0", "unpaired_electrons": 5, "carriers": "on or beside the defect", "formation_energy_in_r2scan_ev": 9.15, "bonds_of_the_added_Co": "O at 1.89, O at 1.91, O at 1.97, O at 2.04, O at 2.17, O at 2.19 Å", "atoms_with_most_spin": [{"atom": "Co108", "spin": 3.22}, {"atom": "O92", "spin": 0.95, "from_the_added_atom_angstrom": 2.0, "bonds": "Co at 1.97, Hf at 2.16, Hf at 2.73 Å"}, {"atom": "O103", "spin": 0.17, "from_the_added_atom_angstrom": 1.9, "bonds": "Co at 1.89, Hf at 2.08, Hf at 2.10 Å"}, {"atom": "O61", "spin": 0.17, "from_the_added_atom_angstrom": 1.9, "bonds": "Co at 1.91, Hf at 2.07, Hf at 2.09 Å"}], "other_minima": [{"uncorrected_energy_over_this_in_hse06_ev": -0.14, "unpaired_electrons": 3, "carriers": "some trapped elsewhere in the film"}, {"uncorrected_energy_over_this_in_hse06_ev": 0.13, "unpaired_electrons": 3}, {"uncorrected_energy_over_this_in_hse06_ev": 0.24, "unpaired_electrons": 1}, {"uncorrected_energy_over_this_in_hse06_ev": 0.31, "unpaired_electrons": 3, "carriers": "some trapped elsewhere in the film"}, {"uncorrected_energy_over_this_in_hse06_ev": 0.36, "unpaired_electrons": 1}], "unpaired_electrons_tried_in_either_method": [1, 3, 5], "starts": {"HSE06": 7, "r²SCAN": 29}, "largest_force_ev_per_angstrom": 0.028, "relaxed_positions_of_atoms_that_moved_over_0.15_angstrom": {"Hf3": [5.09, 9.94, 4.15], "Hf13": [2.9, 9.11, 7.8], "O46": [1.93, 6.8, 3.5], "O58": [2.59, 7.27, 1.07], "O77": [4.63, 9.94, 8.33], "O80": [3.32, 9.17, 3.37], "O92": [4.2, 7.46, 4.82], "O103": [2.1, 5.01, 5.53], "Co108": [3.01, 6.56, 6.12]}}, {"charge": "−1", "unpaired_electrons": 4, "carriers": "on or beside the defect", "lowest_of_the_charges_tried_at_fermi_levels": "above 1.59 eV and below 1.97 eV", "formation_energy_in_r2scan_ev": 10.02, "correction_included_in_hse06_ev": 0.29, "bonds_of_the_added_Co": "O at 1.78, O at 1.95, O at 1.99, O at 2.06, O at 2.20 Å", "atoms_with_most_spin": [{"atom": "Co108", "spin": 3.14}, {"atom": "O92", "spin": 0.38, "from_the_added_atom_angstrom": 1.8, "bonds": "Co at 1.78, Hf at 2.13, Hf at 2.43 Å"}, {"atom": "O61", "spin": 0.12, "from_the_added_atom_angstrom": 1.9, "bonds": "Co at 1.95, Hf at 2.02, Hf at 2.05 Å"}, {"atom": "O103", "spin": 0.1, "from_the_added_atom_angstrom": 2.0, "bonds": "Co at 1.99, Hf at 2.09, Hf at 2.11 Å"}], "other_minima": [{"uncorrected_energy_over_this_in_hse06_ev": 0.03, "unpaired_electrons": 2}, {"uncorrected_energy_over_this_in_hse06_ev": 0.15, "unpaired_electrons": 4}, {"uncorrected_energy_over_this_in_hse06_ev": 0.56, "unpaired_electrons": 0}, {"uncorrected_energy_over_this_in_hse06_ev": 0.63, "unpaired_electrons": 2}], "unpaired_electrons_tried_in_either_method": [0, 2, 4], "starts": {"HSE06": 6, "r²SCAN": 27}, "largest_force_ev_per_angstrom": 0.01, "relaxed_positions_of_atoms_that_moved_over_0.15_angstrom": {"Hf3": [5.07, 9.83, 4.16], "Hf13": [2.85, 8.88, 7.79], "O46": [2.05, 6.79, 3.58], "O52": [2.5, 0.59, 8.32], "O61": [4.17, 7.42, 7.37], "O77": [4.5, 9.93, 8.38], "O101": [1.39, 6.89, 7.9], "O103": [2.13, 5.02, 5.6], "Co108": [3.32, 6.61, 5.81]}}, {"charge": "−2", "unpaired_electrons": 3, "carriers": "on or beside the defect", "lowest_of_the_charges_tried_at_fermi_levels": "above 1.97 eV and below 4.50 eV", "formation_energy_in_r2scan_ev": 11.68, "correction_included_in_hse06_ev": 0.72, "bonds_of_the_added_Co": "O at 1.91, O at 1.97, O at 2.05, O at 2.07 Å", "atoms_with_most_spin": [{"atom": "Co108", "spin": 2.73}], "other_minima": [{"uncorrected_energy_over_this_in_hse06_ev": 0.23, "unpaired_electrons": 3}, {"uncorrected_energy_over_this_in_hse06_ev": 0.29, "unpaired_electrons": 3}], "unpaired_electrons_tried_in_either_method": [1, 3], "starts": {"HSE06": 3, "r²SCAN": 21}, "largest_force_ev_per_angstrom": 0.017, "relaxed_positions_of_atoms_that_moved_over_0.15_angstrom": {"Hf2": [6.4, 8.32, 0.94], "Hf3": [4.83, 10.02, 3.98], "Hf4": [5.81, 4.63, 1.43], "Hf5": [9.2, 2.65, 7.05], "Hf6": [10.1, -0.17, 9.41], "Hf8": [9.62, 9.4, 1.42], "Hf9": [3.98, 7.07, 2.81], "Hf12": [6.1, 9.69, 9.46], "Hf13": [2.92, 8.84, 7.64], "Hf14": [6.94, 1.56, 9.03], "Hf16": [0.7, 5.08, 8.83], "Hf17": [2.85, 3.22, 1.45], "Hf20": [5.01, 0.92, 1.03], "Hf21": [7.55, 10.67, 5.99], "Hf22": [1.1, 6.74, 1.23], "Hf23": [1.68, 8.89, 4.04], "Hf25": [1.25, 0.46, 6.75], "Hf26": [8.81, 7.51, 9.5], "Hf27": [3.49, 3.3, 5.17], "Hf29": [6.71, 1.86, 3.47], "Hf30": [6.29, 4.79, 4.97], "Hf32": [1.46, -0.31, 1.59], "Hf34": [1.62, 1.75, 9.84], "O36": [5.52, 10.08, 0.39], "O37": [5.29, 6.62, 1.04], "O38": [7.32, 6.08, 9.55], "O39": [10.92, 1.18, 2.34], "O40": [2.16, 3.61, 8.94], "O41": [7.85, 0.82, 4.9], "O42": [8.96, 11.13, 2.28], "O46": [1.82, 6.92, 3.39], "O47": [0.95, 9.96, 7.67], "O49": [7.67, 5.47, 1.13], "O51": [3.26, 10.36, 6.1], "O52": [2.52, 0.78, 8.34], "O54": [5.27, 0.1, 5.69], "O55": [2.21, 5.09, 1.95], "O56": [1.22, 2.91, 0.4], "O57": [6.24, -0.2, 8.04], "O58": [3.0, 7.62, 1.14], "O60": [8.01, 8.31, 2.19], "O61": [4.33, 7.5, 7.14], "O62": [7.0, 1.62, 1.45], "O66": [9.83, 9.15, 8.71], "O67": [1.6, 5.91, 10.48], "O68": [10.36, 10.88, 0.13], "O69": [2.99, 0.98, 1.56], "O72": [9.8, 5.41, 9.87], "O74": [8.31, 0.87, 7.54], "O75": [9.11, 9.41, 5.88], "O76": [4.97, 5.44, 3.39], "O77": [4.43, 9.98, 8.39], "O78": [1.64, 8.19, 5.97], "O79": [0.84, 10.57, 4.85], "O80": [2.93, 10.26, 3.06], "O82": [4.01, 4.65, 0.28], "O83": [5.82, 0.49, 10.32], "O84": [5.32, 8.62, 2.59], "O85": [1.02, 8.98, 1.85], "O86": [5.44, 2.85, 4.76], "O90": [10.17, 7.9, 0.11], "O91": [2.71, 8.23, 9.5], "O92": [3.72, 8.27, 4.39], "O93": [6.83, 9.18, 4.72], "O95": [1.11, -0.11, 10.6], "O96": [4.61, 4.83, 6.12], "O97": [8.91, 12.22, 9.91], "O99": [4.46, 5.48, 8.98], "O100": [-0.58, 8.64, 3.6], "O101": [1.45, 6.56, 7.78], "O102": [5.36, 0.33, 3.05], "O103": [2.14, 4.83, 5.5], "O105": [10.44, 5.9, 2.1], "Co108": [3.06, 6.1, 6.59]}}, {"charge": "−3", "unpaired_electrons": 2, "carriers": "on or beside the defect", "lowest_of_the_charges_tried_at_fermi_levels": "above 4.50 eV", "formation_energy_in_r2scan_ev": 15.05, "correction_included_in_hse06_ev": 1.33, "bonds_of_the_added_Co": "O at 2.00, O at 2.07, O at 2.12, O at 2.17 Å", "atoms_with_most_spin": [{"atom": "Co108", "spin": 2.08}], "other_minima": [{"uncorrected_energy_over_this_in_hse06_ev": 0.1, "unpaired_electrons": 2}], "unpaired_electrons_tried_in_either_method": [0, 2, 4], "starts": {"HSE06": 2, "r²SCAN": 22}, "largest_force_ev_per_angstrom": 0.02, "relaxed_positions_of_atoms_that_moved_over_0.15_angstrom": {"Hf2": [6.38, 8.31, 0.96], "Hf3": [4.84, 9.97, 3.98], "Hf4": [5.87, 4.63, 1.42], "Hf5": [9.23, 2.68, 7.07], "Hf6": [10.1, -0.15, 9.43], "Hf8": [9.61, 9.39, 1.4], "Hf9": [3.91, 6.93, 2.84], "Hf10": [4.22, 0.39, 7.44], "Hf11": [1.25, 4.99, 3.84], "Hf12": [6.06, 9.66, 9.46], "Hf13": [2.87, 8.68, 7.67], "Hf15": [8.98, 4.54, 2.62], "Hf16": [0.74, 5.19, 8.8], "Hf17": [2.92, 3.24, 1.51], "Hf20": [5.01, 0.91, 1.02], "Hf21": [7.51, 10.69, 5.99], "Hf22": [1.12, 6.73, 1.23], "Hf23": [1.64, 8.9, 4.03], "Hf25": [1.25, 0.44, 6.78], "Hf26": [8.79, 7.52, 9.5], "Hf29": [6.69, 1.84, 3.45], "Hf30": [6.35, 4.78, 4.93], "Hf32": [1.49, -0.32, 1.6], "Hf34": [1.61, 1.82, 9.87], "Hf35": [5.96, 6.67, 8.05], "O36": [5.5, 10.07, 0.4], "O37": [5.31, 6.59, 1.02], "O39": [10.93, 1.14, 2.35], "O40": [2.18, 3.65, 8.94], "O41": [7.82, 0.81, 4.87], "O42": [8.95, 11.12, 2.27], "O44": [8.92, 2.44, 3.12], "O46": [1.66, 6.98, 3.36], "O47": [0.93, 9.97, 7.7], "O49": [7.73, 5.45, 1.12], "O51": [3.21, 10.31, 6.17], "O52": [2.5, 0.83, 8.38], "O54": [5.23, 0.06, 5.71], "O55": [2.47, 5.2, 2.1], "O56": [1.29, 3.0, 0.46], "O57": [6.22, -0.22, 8.05], "O58": [3.01, 7.63, 1.17], "O60": [8.0, 8.3, 2.2], "O61": [4.42, 7.56, 7.13], "O62": [7.01, 1.58, 1.43], "O63": [10.35, 4.39, 7.21], "O66": [9.77, 9.19, 8.72], "O67": [1.65, 5.86, 10.52], "O68": [10.34, 10.87, 0.11], "O69": [3.01, 0.99, 1.61], "O70": [9.57, 6.81, 7.7], "O72": [9.86, 5.4, 9.83], "O74": [8.24, 0.93, 7.49], "O75": [9.08, 9.45, 5.87], "O76": [5.15, 5.43, 3.31], "O77": [4.38, 9.95, 8.43], "O78": [1.58, 8.21, 5.94], "O79": [0.85, 10.59, 4.85], "O80": [2.95, 10.21, 3.07], "O81": [7.03, 3.89, 3.05], "O82": [4.06, 4.61, 0.29], "O83": [5.81, 0.47, 10.32], "O84": [5.29, 8.54, 2.62], "O85": [1.01, 8.99, 1.83], "O86": [5.44, 2.84, 4.74], "O90": [10.18, 7.87, 0.11], "O91": [2.78, 8.23, 9.59], "O92": [3.68, 8.18, 4.44], "O93": [6.81, 9.17, 4.72], "O94": [10.72, 1.69, 8.36], "O95": [1.09, -0.04, 10.64], "O96": [4.73, 4.86, 6.09], "O97": [8.89, 12.22, 9.89], "O100": [-0.6, 8.68, 3.59], "O101": [1.36, 6.87, 7.96], "O102": [5.36, 0.28, 3.05], "O103": [2.17, 4.89, 5.61], "O104": [9.04, 3.2, 11.87], "O105": [10.57, 5.75, 2.03], "Co108": [3.36, 6.5, 5.7]}}]}